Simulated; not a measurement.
{"formula": "Zr3Rh7Si4", "space_group": "C2/m", "property": "surface energy and work function", "of": {"face": "(0 1 0)", "termination": "Zr3Rh7Si4, with Zr3Rh7Si4 at 1.95 Å beneath it as cut"}, "method": {"name": "r²SCAN on a slab", "program": "dft", "known_error": "In our r²SCAN tests, work functions were 0.2 eV too low on average and up to 0.7 (37 faces of 16 crystals), and five elements' mean surface energies within 21% of measurement; compounds' are untested."}, "notes": ["The surface stress is rough: in our test on one face of a metal, it went from 0.8 to 1.9 N/m with the mesh and the thickness.", "The cut breaks 18.4 Zr–Rh (2.85 to 3.31 Å), 11.0 Rh–Rh (2.74 to 2.87 Å), 11.0 Rh–Si (2.39 to 2.48 Å) and 11.0 Zr–Si (2.89 to 3.00 Å) bonds per nm², for the two new faces together.", "The slab is bare and stoichiometric. A learned potential (PET-OMat) chose its cut and starting positions, from which r²SCAN relaxed it. A reconstruction may have been missed, and no other thickness was tried."], "structure": {"cell": {"a": 14.673, "b": 3.893, "c": 8.95, "beta": 124.12}, "sites": [["Zr", "2a", 0, 0, 0], ["Zr", "4i", 0.3288, 0, 0.335], ["Rh", "2c", 0, 0, 0.5], ["Rh", "4i", 0.1652, 0, 0.4273], ["Rh", "4i", 0.3045, 0, 0.9583], ["Rh", "4i", 0.4937, 0, 0.7211], ["Si", "4i", 0.1118, 0, 0.8352], ["Si", "4i", 0.3345, 0, 0.7282]], "relaxed_in": "r²SCAN", "starting_structure": "a calculated one from the Alexandria database", "slab": {"atoms": 84, "thickness_A": 11.7, "surface_cell": {"a": 8.95, "b": 12.17, "gamma": 86.6}}}, "values": {"surface_energy_J_per_m2": 2.33, "work_function_eV": 4.36, "tensile_surface_stress_averaged_over_directions_N_per_m": 1.8, "outer_atoms_move_out_from_slab_middle_A": {"Zr": {"least": -0.43, "greatest": -0.13}, "Rh": {"least": -0.14, "greatest": 0.0}, "Si": {"least": 0.04, "greatest": 0.15}}}, "ground_state": {"method": "r²SCAN", "program": "dft", "energy_above_hull_meV_per_atom": 0, "magnetic_order": "none"}, "run_times": {"this_property": ["The learned potential PET-OMat, first guess at the structure, which DFT may not use (14 atoms): 9 s on 4 vCPUs (Intel Xeon).", "The learned potential PET-OMat, screening and relaxations of candidate slabs, 3 runs (at most 112 atoms): from 37 s (1 face) to 4.4 min (14 faces) on 16 vCPUs (Intel Xeon), summing to 6.0 min.", "r²SCAN relaxation in a fixed cell, 4 runs (cell with vacuum): from 1.8 min (28 atoms, 50 k-points, 6 steps) to 3.5 min (84 atoms, 15 k-points, 6 steps) on 16 vCPUs (Intel Xeon), summing to 12 min.", "r²SCAN single point, 8 runs: from 56 s (14 atoms, 1,008 k-points) to 3.8 min (14 atoms, 1,190 k-points) on 16 vCPUs (Intel Xeon), summing to 20 min.", "Together these used 10 vCPU-hours.", "These runs were for 4 cuts of its faces together."]}}